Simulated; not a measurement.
{"formula": "LaY(AsO4)2", "space_group": "I-4", "property": "Bader charges", "method": {"name": "r²SCAN, with Bader's analysis of the density", "program": "our DFT code", "known_error": "In our tests on over 100 crystals, our DFT code's and VASP's mean charges of an element differed by 0.01 e in the median, and by about 0.3 e at most, in perchlorates, where our DFT code's match a calculation with all the electrons."}, "notes": ["A Bader charge is not an oxidation state: in a salt it's usually smaller, and in an alloy it also counts how the atoms share the space.", "Our own script averages the atoms' charges, and gives any maximum of the density on a bond between two like atoms of a non-metal or metalloid to those atoms.", "The remaining notes are on the crystal's structure and ground state.", "The gap in r²SCAN is typically 20 to 30% too narrow, by our tests."], "values": {"mean_charges_e": {"La": 2.28, "Y": 2.36, "As": 2.86, "O": -1.29}, "mean_basin_volumes_Å3": {"La": 17.1, "Y": 12.4, "As": 7.0, "O": 13.3}}, "structure": {"cell": {"a": 5.094, "c": 11.561}, "sites": [["La", "2a", 0, 0, 0], ["Y", "2c", 0, 0.5, 0.25], ["As", "2b", 0, 0, 0.5], ["As", "2d", 0, 0.5, 0.75], ["O", "8g", 0.129, 0.2477, 0.4199], ["O", "8g", 0.147, 0.7465, 0.8245]], "relaxed_in": "r²SCAN", "starting_structure": "a calculated one from the Alexandria database"}, "ground_state": {"method": "r²SCAN", "program": "our DFT code", "energy_above_hull_meV_per_atom": 24, "magnetic_order": "none"}, "run_times": {"this_property": ["Our DFT code, r²SCAN single point with Bader charges (12 atoms, 256 k-points): 20 s on 4 vCPUs (AMD EPYC)."]}}